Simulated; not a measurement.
{"formula": "GdY2SbO7", "space_group": "Cmcm", "property": "effective masses", "method": {"name": "r²SCAN without spin–orbit coupling or phonons, as the bare bands' conductivity masses, averaged over each edge's carriers at 300 K", "program": "The DFT code and BoltzTraP2 26.3.1", "known_error": "We have no test on magnets, whose masses depend strongly on the functional."}, "notes": ["A carrier's mass is the harmonic mean over directions.", "The distance to the next band is the least at one k-point, among the states within 0.1 eV of the edge.", "The moments are held in their order, which a real crystal may have lost at 300 K. Another order, even of nearly the same energy, can halve or double a heavy mass.", "Coordinates of k are in the reciprocal axes of the conventional cell.", "The remaining notes are on the crystal's structure and ground state.", "The gap in r²SCAN is typically 20 to 30% too narrow, by our tests.", "r²SCAN can choose the wrong magnetic order, or give one to a crystal that really has none."], "structure": {"cell": {"a": 7.45, "b": 10.514, "c": 7.498}, "sites": [["Gd", "4a", 0, 0, 0], ["Y", "8g", 0.2343, 0.2655, 0.25], ["Sb", "4b", 0, 0.5, 0], ["O", "4c", 0, 0.1391, 0.25], ["O", "4c", 0, 0.4328, 0.25], ["O", "4c", 0, 0.8677, 0.25], ["O", "16h", 0.1949, 0.3751, 0.5298]], "relaxed_in": "r²SCAN", "starting_structure": "a calculated one from the Open Quantum Materials Database"}, "values": {"electron_mass_mₑ": 0.62, "electron_masses_by_direction_mₑ": {"along a": 0.6, "along b": 0.62, "along c": 0.64}, "electron_density_of_states_mass_mₑ": 0.6, "effective_density_of_conduction_states_at_300_K_per_cm3": 1.2e+19, "conduction_bottom_at": "Γ", "distance_to_the_next_conduction_band_of_its_spin_eV": 0.61, "hole_mass_mₑ": 1.7, "hole_masses_by_direction_mₑ": {"along a": 0.86, "along b": 3.2, "along c": 3.3}, "hole_density_of_states_mass_mₑ": 2.0, "effective_density_of_valence_states_at_300_K_per_cm3": 6.9e+19, "valence_top_at": "zone-boundary point k = (0, 1, 0)", "distance_to_the_next_valence_band_of_its_spin_eV": 0.13}, "ground_state": {"method": "r²SCAN", "program": "dft", "energy_above_hull_meV_per_atom": 0, "magnetic_order": "antiferromagnetic"}, "run_times": {"this_property": ["r²SCAN single point with band energies, 5 runs (22 atoms, 128 k-points, spin-polarised): from 25 s (bands at 59 k-points) to 50 s (bands at 320 k-points) on 16 vCPUs, summing to 3.4 min.", "BoltzTraP2, band interpolation and Boltzmann transport (22 atoms, 10 bands, 578 irreducible k-points): 8 s on 4 vCPUs (AMD EPYC).", "Together these used 54 vCPU-minutes."]}}